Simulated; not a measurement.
{"formula": "Tl6SnCl8", "space_group": "R-3", "property": "refractive index and optical absorption", "method": {"name": "r²SCAN+rVV10 by independent particles, moved to HSE06's gap, without excitons, local fields, phonons or spin–orbit coupling", "program": "dft", "known_error": "In our tests on 54 crystals with direct gaps over 1.2 eV, it missed the refractive index measured below the gap by 3% on average, while Abbe numbers were about a quarter too high, and absorption near the edge was often only half the measured."}, "notes": ["If p, d or f levels of Tl form a band edge, spin–orbit coupling mixes them, which can brighten a weak or forbidden transition, though not one that parity forbids.", "The onsets share the error of HSE06's gap. In our tests on ten halides of Tl or Pb, HSE06 without spin–orbit coupling missed the measured gap by 0.3 eV on average, either way.", "In our tests on five halides of Tl or Pb, HSE06's gap with the coupling was 0.4 to 1.0 eV narrower than the measured one.", "Coordinates of k are in the reciprocal axes of the conventional cell.", "The remaining notes are on the crystal's structure and ground state.", "Without spin–orbit coupling, the gap in r²SCAN+rVV10 of a halide of Tl or Pb is typically about 10% too narrow.", "With spin–orbit coupling a gap in r²SCAN+rVV10 is usually too narrow, so it needn't be nearer the real one than the gap without."], "caution": "Some of these results are doubtful; see the notes after them.", "structure": {"cell": {"a": 9.321, "c": 18.527}, "sites": [["Tl", "18f", 0.0138, 0.4038, 0.9195], ["Sn", "3a", 0, 0, 0], ["Cl", "6c", 0, 0, 0.3299], ["Cl", "18f", 0.0012, 0.2506, 0.0855]], "relaxed_in": "r²SCAN+rVV10", "starting_structure": "a calculated one from the Alexandria database"}, "values": {"refractive_index_at_long_wavelengths": 2.13, "electronic_permittivity": 4.52, "refractive_index_at_589_nm": 2.23, "refractive_index_at_589_nm_by_polarisation": {"across c": 2.22, "along c": 2.24}, "birefringence_at_long_wavelengths": 0.011, "birefringence_at_589_nm": 0.017, "abbe_number": 15, "onset_of_direct_absorption_at_1_per_μm_eV": 3.61, "onset_above_band_gap_eV": 0.07, "onset_of_direct_absorption_at_10_per_μm_eV": 3.67, "direct_absorption_at_589_nm_per_μm": 0, "efficiency_of_an_ideal_solar_cell_0.5_μm_thick_by_direct_absorption_percent": 0.8}, "ground_state": {"method": "r²SCAN+rVV10", "program": "dft", "energy_above_hull_meV_per_atom": 41, "magnetic_order": "none"}, "notes_on_the_results": {"notes": ["Every transition is moved up by 0.53 eV, which makes the least direct gap 3.61 eV, as in HSE06. The band gap in HSE06 is 3.54 eV, and without phonons nothing is absorbed between the two.", "The transition across r²SCAN+rVV10's least direct gap, at the zone-boundary point k = (0.5, 0, 0.5), is weak: its Kane energy 2|p|²/m is 0.49 eV, as a mean over polarisations (0.66 across c and 0.15 along c). The first transition at that point whose mean Kane energy is 1 eV or more lies 0.31 eV higher. But absorption is strong just above that gap, so the transition across the least direct gap doesn't describe the edge.", "Up to 11 eV, the mean ε₂, smoothed by 0.1 eV, has peaks of 2.4 at 3.9 eV and 8.8 at 6.2 eV.", "Spin–orbit coupling, which is left out, narrows the least direct gap by 0.21 eV, and may move the onsets by as much."]}, "run_times": {"this_property": ["HSE06 single point with band energies (15 atoms, 16 k-points, bands at 3 k-points): 26 s on 16 vCPUs (Intel Xeon).", "r²SCAN+rVV10 single point with independent-particle optics (15 atoms, 50 k-points, 155 bands, k·p interpolation between the k-points): 64 s on 4 vCPUs (Intel Xeon).", "r²SCAN+rVV10 single point with independent-particle optics (15 atoms, 50 k-points, 1 k-point for the optics, 34 empty bands): 26 s on 4 vCPUs (AMD EPYC).", "Together these used 13 vCPU-minutes."]}}